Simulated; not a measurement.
{"property": "migration barrier of a dopant or an impurity", "host": "SnO", "host_structure": "tetragonal", "guest": "Zn", "defect": "interstitial Zn", "charge": 0, "unpaired_electrons": 0, "choice_of_charge": "A rough first look in r²SCAN tried the charges +2 and 0. This one was taken as the lowest of those over part of the gap. It needn't be the stable one at a given Fermi level.", "definition": "The highest point of the lowest path that was found on which the guest can travel without end in at least one direction, counted from the defect's lowest form (a form is a relaxed local minimum), at a fixed charge and spin. As for diffusion in equilibrium, the path needn't pass through that form, though a guest that starts there has to get out of it first. The guest may take a host atom's site while that atom stays beside it (within 3.3 Å for the lowest form, unless the path has a lower one, and about 4.7 Å on the way, or 0.3 Å more in the larger cell). It leaves out the energy to form the defect, and any trapping at others.", "method": "Plane-wave PAW DFT in our DFT code, on the host's r²SCAN lattice, with the supercell fixed and all atoms free. Forms were relaxed from many starts and joined by climbing-image elastic bands, in r²SCAN at 420 eV, in 64 sites with one mean-value k-point. The search then went on from its low forms and hops in 216 sites with one mean-value k-point. In all it took 130 relaxations and 108 bands in r²SCAN. r²SCAN's barrier is from single points on the deciding structures, at 520 eV with 2×2×2 k-points. HSE06's adds to each of those the change from r²SCAN to HSE06 in the 64-site cell, where both relaxed the forms and the bands. HSE06 had no search of its own. The barrier has no spin polarisation. Single points at 420 eV, with the searches' k-points, then tested the lowest form and the highest saddle against r²SCAN's triplet and, if that lay under 2.5 eV above, against a start with opposite spins. Warnings about magnetism can come from those. There is no zero-point, thermal, spin–orbit or added dispersion term.", "known_errors": "Against measured barriers of interstitials, r²SCAN missed 13 in covalent semiconductors, mostly silicon, by 0.11 eV on average (at worst 0.75 too low); 5 of H, Li and He in TiO₂, SnO₂ and In₂O₃ by 0.42 eV on average (at worst 1.15 too low); and 10 loosely measured ones, most in nitrides, by 0.43 eV on average (at worst 1.15 too low). HSE06 did about as well. None was of a halogen or in HfO₂, ZrO₂ or Al₂O₃, and a measured barrier can include trapping or be along a harder direction. The search can miss a lower form or path. A second one, with other random starts and twice the effort, moved 3 of 97 barriers by over 0.1 eV. VASP, on the same structures, came within 0.02 eV of 18 r²SCAN barriers of closed-shell defects in hosts with a gap, on average, and 0.11 at worst.", "migration_barrier_eV": {"r2SCAN": 0.18, "HSE06": 0.3}, "r2SCAN_barrier_is_for_travel": "within the (0 0 1) plane", "directions": {"about": "These are r²SCAN's as relaxed, and those by extent count from form A. Directions and planes are in the conventional cell, and stand for their equivalents, which together may span more dimensions than one path does. All but the lowest had a lighter search, and so are upper bounds.", "r2SCAN_barriers_by_extent_of_travel_eV": {"within the (0 0 1) plane": 0.18, "in all three dimensions": 1.08}}, "path": {"about": "Structures and energies here are r²SCAN's as relaxed, before the final single points, and energies count from form A. A letter stands for all of a form's copies by symmetry, and a hop may be taken either way. Up to five of the lowest forms are listed, with those on the path. Other atoms than those named may lie well off their sites.", "forms": {"A": {"r2SCAN_energy_eV": 0.0, "is": "Zn 0.9 Å from a site of Sn, with a displaced Sn atom 2.5 Å from it. Nearest to the guest are 4 O at 2.08 to 2.09 Å and 1 Sn at 2.48 Å."}, "B": {"r2SCAN_energy_eV": 0.04, "is": "Zn between the sites. Nearest to the guest are 2 O at 2.04 Å and 1 Sn at 2.47 Å."}, "C": {"r2SCAN_energy_eV": 0.07, "is": "Zn between the sites. Nearest to the guest are 1 O at 2.07 Å and 1 Sn at 2.56 Å."}, "D": {"r2SCAN_energy_eV": 0.22, "is": "Zn between the sites. Nearest to the guest are 1 Sn at 2.51 Å, 4 Sn at 2.80 Å and 4 O at 3.04 to 3.05 Å."}, "E": {"r2SCAN_energy_eV": 0.41, "is": "Zn 0.4 Å from a site of Sn, with a displaced Sn atom 2.7 Å from it. Nearest to the guest are 4 O at 2.04 to 2.13 Å."}}, "hops": [{"hop": 1, "between": ["B", "C"], "largest_moves": "Zn by 1.4 Å", "r2SCAN_energies_along_it_eV": [0.03, 0.05, 0.16, 0.18, 0.17, 0.08], "is_the_highest": true}, {"hop": 2, "between": ["C", "C"], "largest_moves": "Zn by 0.9 Å, Sn by 0.7 Å and Sn by 0.7 Å", "r2SCAN_energies_along_it_eV": [0.08, 0.13, 0.18, 0.12, 0.08]}], "a_sequence_of_hops_that_repeats": [1, 2, 1], "at_the_highest_saddle": "Nearest to the guest are 1 O at 1.96 Å.", "r2SCAN_top_of_the_lowest_path_found_that_passes_through_A_as_relaxed_eV": 0.64}, "r2SCAN_as_relaxed_by_sites_in_the_supercell_eV": {"64": 0.16, "216": 0.18, "64, for the larger cell's form and saddle": 0.07}, "structures": {"about": "The cells are the host's r²SCAN ones. The atoms are those within 4.5 Å of the guest, in Å from it, as r²SCAN relaxed them. The saddle needn't lie beside the lowest form.", "space_group": "P4/nmm (129)", "conventional_cell_ang": [[3.808, 0.0, 0.0], [0.0, 3.808, 0.0], [0.0, 0.0, 4.94]], "supercell_ang": [[-11.423, 11.423, 0.0], [-11.423, -11.423, 0.0], [11.423, 0.0, 14.819]], "lowest_form": ["Zn 0.00 0.00 0.00", "O 1.97 -0.01 0.67", "O -0.01 1.97 0.68", "O -0.01 -1.98 0.66", "O -1.98 -0.01 0.66", "Sn 0.00 0.00 -2.48", "Sn 1.95 1.95 1.65", "Sn -1.97 1.95 1.64", "Sn 1.95 -1.97 1.64", "Sn -1.96 -1.96 1.63", "Sn -0.01 3.67 -0.72", "Sn 3.68 -0.01 -0.72", "Sn -3.69 -0.01 -0.73", "Sn -0.01 -3.69 -0.73", "Sn -0.01 -0.01 4.08", "O 1.92 3.80 0.36", "O 3.80 1.92 0.36", "O -1.94 3.79 0.35", "O 3.79 -1.94 0.35", "O -3.82 1.92 0.35", "O 1.92 -3.82 0.35", "O -3.81 -1.94 0.35", "O -1.93 -3.81 0.35"], "highest_saddle": ["Zn 0.00 0.00 0.00", "O 0.76 -0.42 -1.76", "Sn -2.33 -0.90 -0.20", "Sn 0.56 1.33 2.17", "Sn 2.72 -0.57 -0.72", "O -1.35 1.53 -2.06", "Sn 0.50 -2.44 2.04", "O -1.56 -2.37 -1.59", "Sn 0.57 1.37 -3.00", "O 0.51 -0.56 3.28", "Sn -1.34 3.14 -0.68", "O 2.69 1.34 -1.76", "O -1.40 1.32 3.13", "Sn 0.44 -2.33 -2.82", "O 0.69 3.16 -1.77", "O 2.47 -2.47 -1.87", "O -3.46 -0.44 -1.96", "Sn -3.33 1.34 2.02", "Sn 2.54 3.22 -0.64", "O 2.46 1.29 3.21", "O -1.41 -2.49 3.22"]}, "warnings_in_any_run_including_those_set_aside": {"cutoff_below_recommended": "The cutoff of 420 eV is below the recommended 500 eV.", "barrier_in_doubt": "The path is highest at an end point, so it has no barrier, to the accuracy of force_tolerance.", "neb_end_point": "The first end point is at least 0.026 eV higher than another geometry on the same side of the energy maximum, so the barrier from this end point is underestimated.", "lost_moment": "An atom or the cell lost its initial magnetic moment.", "gap_may_close": "The band gap may be spurious or overestimated because this calculation uses exact exchange with too few k-points."}, "run_times": ["a first look at one charge, with several r²SCAN relaxations side by side, in our DFT code (65 atoms): 180 s on 16 vCPUs (AMD EPYC).", "a stretch of the search, which is many r²SCAN relaxations and elastic bands, in our DFT code, 6 runs (65 to 217 atoms): 1,309 to 7,313 s each on 16 vCPUs (AMD EPYC).", "r²SCAN single point, in our DFT code, 2 runs (65 atoms): 19 to 24 s each on 16 vCPUs (AMD EPYC).", "r²SCAN single point, at the higher cutoff and on the finer mesh, in our DFT code, 5 runs (217 atoms): 276 to 466 s each on 16 vCPUs (AMD EPYC).", "relaxations in r²SCAN and then in HSE06, in our DFT code, 3 runs (65 atoms): 56 to 106 s each on 16 vCPUs (AMD EPYC).", "elastic bands in r²SCAN and then in HSE06, with their ends' relaxations, in our DFT code, 2 runs (65 atoms): 373 to 458 s each on 16 vCPUs (AMD EPYC).", "HSE06 single point, in our DFT code (65 atoms): 83 s on 16 vCPUs (AMD EPYC).", "r²SCAN single points that test a closed shell against spin-polarised states, in our DFT code (217 atoms): 860 s on 16 vCPUs (AMD EPYC).", "r²SCAN and HSE06 single points that test a closed shell against spin-polarised states, in our DFT code, 2 runs (65 atoms): 390 to 453 s each on 16 vCPUs (AMD EPYC)."]}